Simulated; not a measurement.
{"formula": "BaTa2O6", "space_group": "Pmma", "property": "spin–orbit splittings at the band edges", "method": {"name": "r²SCAN with spin–orbit coupling", "program": "dft", "known_error": "In our tests on 11 semiconductors with no atom heavier than tellurium, r²SCAN's split-off energies were typically 5% under the measured ones (in Carrier and Wei, arXiv:cond-mat/0403409), while its gaps are usually too narrow, and its spin splittings have had only one test against measurement (Sakano et al., arXiv:1205.3005)."}, "notes": ["The bands, and so the gap, were made self-consistent with spin–orbit coupling, with no atom moved.", "The crystal has an inversion, which with time reversal keeps every level twofold, so no band's spins are split.", "Coordinates of k are in the reciprocal axes of the conventional cell.", "The remaining notes are on the crystal's structure and ground state.", "In a wide-gap oxide of Ti, V, Nb, Ta, Mo or W, the gap in r²SCAN is typically 0 to 15% below the measured edge of absorption, by our tests."], "structure": {"cell": {"a": 10.467, "b": 3.922, "c": 6.194}, "sites": [["Ba", "2e", 0.25, 0, 0.1848], ["Ta", "4j", 0.0759, 0.5, 0.7151], ["O", "2b", 0, 0.5, 0], ["O", "2f", 0.25, 0.5, 0.8377], ["O", "4i", 0.0815, 0, 0.7205], ["O", "4j", 0.1083, 0.5, 0.3975]], "relaxed_in": "r²SCAN", "starting_structure": "a calculated one from the Open Quantum Materials Database"}, "values": {"r²SCAN_gap_without_the_coupling_eV": 3.07, "r²SCAN_gap_with_the_coupling_eV": 3.04, "valence_top_at": "zone-boundary point k = (0, 0.5, 0)", "conduction_bottom_at": "near k = (0.17, 0, 0.5)", "valence_spin_splitting_meV": 0, "valence_spin_splitting_coefficient_α_eV_Å": 0, "conduction_spin_splitting_meV": 0, "conduction_spin_splitting_coefficient_α_eV_Å": 0}, "measured": ["Measured on BaTa2O6 (orthorhombic): band gap 4.1 eV."], "ground_state": {"method": "r²SCAN", "program": "dft", "energy_above_hull_meV_per_atom": 24, "magnetic_order": "none"}, "notes_on_the_results": {"notes": ["Without the coupling, neither edge is a threefold level that lies clear of the other bands, so no split-off energy is given.", "The remaining notes are on the crystal's structure and ground state.", "The crystal lies 24 meV per atom above another structure of this formula, one built by analogy with a form of BaNb₂O₆, in space group Pbam."]}, "run_times": {"this_property": ["r²SCAN+SOC single point with band energies (18 atoms, 40 k-points, with a search for the band edges over many further k-points): 12 s on 16 vCPUs (AMD EPYC)."]}}